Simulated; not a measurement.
{"formula": "VCo2Ni", "space_group": "R-3m", "property": "magnetic moments under pressure", "method": {"name": "r²SCAN, from cells of slightly less and more volume with the shape and atoms relaxed, at 0 K", "program": "dft", "known_error": "In our tests of r²SCAN on three strongly magnetic metals, the net moment's fall with pressure was within 12% of the measured one in two of them, but three times too small in YFe₂, and in 29 crystals whose d ln m/d ln V was 1 or more, another meta-GGA found no magnetic order in half, and typically differed by a factor of two in the rest."}, "notes": ["The remaining notes are on the crystal's structure and ground state.", "r²SCAN puts the magnetic metals Cr, Fe and Co too low in energy beside many of their compounds, so one that has been made can seem unstable, most of all where that element is among its competing phases.", "r²SCAN can give a metal moments that are too large, or that the real one lacks, and can choose the wrong order."], "structure": {"cell": {"a": 4.981, "c": 18.209}, "sites": [["V", "3a", 0, 0, 0], ["V", "6c", 0, 0, 0.2159], ["Co", "18h", 0.1628, 0.8372, 0.5559], ["Ni", "9e", 0.5, 0, 0]], "relaxed_in": "r²SCAN", "starting_structure": "a calculated one from the Materials Project"}, "values": {"log_moment_slope_with_log_volume": 3.8, "hydrostatic_bulk_modulus_GPa": 202}, "ground_state": {"method": "r²SCAN", "program": "dft", "energy_above_hull_meV_per_atom": 14, "magnetic_order": "ferrimagnetic"}, "notes_on_the_results": {"notes": ["With 2% less and more volume (steps of 0.02 in ln V), and the shape and atoms relaxed, in the same magnetic order, the pressure changes by +4.22 and −3.85 GPa, which is a bulk modulus of 202 GPa. Each 1% of volume changes a by 0.31% and c by 0.39%.", "The integral of the spin density's size, which is 0.97 μB per atom, changes by −7.84% when squeezed and by +7.38% when stretched, so d ln m/d ln V is 3.80. The net moment changes by −0.075 and +0.057 μB per formula unit."]}, "run_times": {"this_property": ["r²SCAN relaxation in a fixed cell, 5 runs (12 atoms, 700 k-points, spin-polarised): from 18 s (1 step) to 30 s (3 steps) on 16 vCPUs (AMD EPYC), summing to 2.2 min."]}}